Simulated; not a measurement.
{"formula": "CaTiVIr2", "space_group": "I-4m2", "property": "plasma frequency and Fermi velocity", "method": {"name": "r²SCAN", "program": "The DFT code and BoltzTraP2 26.3.1", "known_error": "In our tests on 28 metals, its plasma frequencies missed the measured ones by 13% in the median and were mostly too high, most of all in the magnets Fe and FeSn, at 1.7 and 2.6 times the measured."}, "notes": ["BoltzTraP2 interpolated the bands from 210 irreducible k-points. The sums over the Fermi surface are at 300 K, without spin–orbit coupling. The plasma frequency is Drude's, unscreened. All electrons are taken to have one mean free path λ, which isn't calculated. Correlations that make electrons heavier are left out."], "values": {"plasma_frequency_eV": 3.24, "rms_fermi_velocity_1e5_m_per_s": 3.21, "resistivity_times_mean_free_path_1e-16_ohm_m2": 16.1, "lowest_plasma_frequency_eV": 3.21, "highest_plasma_frequency_eV": 3.26, "resistivity_times_mean_free_path_along_best_axis_1e-16_ohm_m2": 15.6, "resistivity_times_mean_free_path_along_worst_axis_1e-16_ohm_m2": 16.4}, "structure": {"cell": {"a": 4.23, "c": 10.442}, "sites": [["Ca", "2a", 0, 0, 0], ["Ti", "2c", 0, 0.5, 0.25], ["V", "2d", 0, 0.5, 0.75], ["Ir", "4e", 0, 0, 0.3761]], "relaxed_in": "r²SCAN", "starting_structure": "a calculated one from the Alexandria database"}, "ground_state": {"method": "r²SCAN", "program": "dft", "energy_above_hull_meV_per_atom": 39, "magnetic_order": "none"}, "notes_on_the_results": {"notes": ["The plasma frequency is 3.26 eV in the ab plane and 3.21 along c, with a root mean square of 3.24. On their own k-mesh, these sums have 0.73 states per eV and atom at the Fermi level.", "The resistivity times λ is 16.4 × 10⁻¹⁶ Ω m² in the ab plane and 15.6 along c, with a harmonic mean of 16.1."]}, "run_times": {"this_property": ["r²SCAN single point with band energies, 3 runs (5 atoms, 512 k-points): from 16 s (bands at 89 k-points) to 29 s (bands at 320 k-points) on 4 vCPUs (AMD EPYC), summing to 73 s.", "BoltzTraP2, band interpolation and Boltzmann transport, 2 runs (5 atoms, 3 bands): 3 s (89 irreducible k-points) and 4 s (210 irreducible k-points) on 4 vCPUs (AMD EPYC).", "Together these used 5.3 vCPU-minutes."]}}